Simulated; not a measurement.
{"title": "H₂O breaking the Si–N back bond (to *NH) of (*N)₂(*NH)Si(NH₂), on amorphous Si₃N₄ with 4.3 NH₂ and 4.3 NH per nm², at site 2", "sort": "cleavage of a back bond", "process": "chemical etching, by neutral molecules or atoms in a vacuum, with no ions, light or solvent", "equation": "(*N)₂(*NH)Si(NH₂) + H₂O(g) → (*N)₂Si(NH₂)(OH) + *NH₂", "notation": "A star marks an atom that is bound to the rest of the solid, a dot a dangling bond, and (g) one molecule or atom in the gas.", "surface": "amorphous Si₃N₄ with 4.3 NH₂ and 4.3 NH per nm². The values are those of this slab's site 2 alone, and a glass's other sites can differ widely, even with the same formula.", "molecules": ["H₂O, water"], "series": [{"series": "A molecule breaks one of a surface atom's bonds (the proton's relay: none; the surface: amorphous Si₃N₄ with 4.3 NH₂ and 4.3 NH per nm²; the site: 2; the bond: to *NH (a back bond); the atom's end groups: (NH₂); the atom's bonds to the solid: 3)", "what_changes": "the etchant", "here": "H₂O"}, {"series": "A molecule breaks one of a surface atom's bonds (the etchant: H₂O; the proton's relay: none; the surface: amorphous Si₃N₄ with 4.3 NH₂ and 4.3 NH per nm²; the site: 2; the atom's end groups: (NH₂); the atom's bonds to the solid: 3; the kind of bond: one to the solid)", "what_changes": "the bond", "here": "to *NH (a back bond)"}, {"series": "A molecule breaks one of a surface atom's bonds (the etchant: H₂O; the proton's relay: none; the surface: amorphous Si₃N₄ with 4.3 NH₂ and 4.3 NH per nm²; the site: 2; the bond: to *NH (a back bond); the atom's bonds to the solid: 3)", "what_changes": "the atom's end groups", "here": "(NH₂)"}, {"series": "A molecule breaks one of a surface atom's bonds (the etchant: H₂O; the proton's relay: none; the atom's end groups: (NH₂); the atom's bonds to the solid: 3; the kind of bond: one to the solid)", "what_changes": "the surface and its site, and where an atom has unlike bonds the one that breaks", "here": "amorphous Si₃N₄ with 4.3 NH₂ and 4.3 NH per nm²; site 2; (*N)₂(*NH)Si(NH₂); bond to *NH (a back bond)"}], "method": {"slab": "The slab was cut from a glass that learned NEP potentials quenched from the melt, and that r²SCAN+rVV10 relaxed to zero stress. Its lower part is held, and the cut bonds there are capped with H. The learned PET-MAD-S 1.6 annealed both the glass and the slab's top, and r²SCAN+rVV10 then chose among several forms. For this record DFT relaxed all but the 39 held atoms of the slab's 105 (Si₃₁N₄₆H₂₈), in a periodic cell of 10.73 by 10.87 Å at 87° (1.16 nm²) that is 22.5 Å high. The cell's sides and the held atoms' places were set beforehand, with our DFT code, another plane-wave PAW code.", "dft": "Plane-wave PAW DFT in VASP 6.6.1, with a cutoff of 500 eV, the Γ point alone, Gaussian smearing of 0.01 eV and a dipole correction. Each gas is one molecule in a box, at the same cutoff. The PAW datasets are VASP's H_GW, N_GW_new, O_GW_new and Si, whose projectors are applied in real space on slabs. Structures were converged on r²SCAN+rVV10's own forces, to 0.03 eV/Å unless a doubt says otherwise, by our optimiser, in which a learned potential only chooses the next point. Each energy is then a single point from a fresh start, with its total moment held at a whole number. Where a closed shell on a slab had orbitals that polarise easily, or a narrow gap, a start with opposed moments was tried too, and a triplet if that won, if the gap was narrow or, in r²SCAN+rVV10, if one atom had filled and empty levels close together. A molecule with a small gap was tried at other total moments. Other methods began from r²SCAN+rVV10's moments, and on a slab kept an open shell's total. The lowest state is given, and that search can miss a lower one. The values in HSE06-D3(BJ), rev-vdW-DF2 and RPBE are such single points on r²SCAN+rVV10's structures, and not those methods' own minima or saddles. RPBE has no dispersion term, so can put a state that dispersion binds, as it does a large adsorbed molecule, far too high. Short launches in RPBE start each run, seed its spins, and print the charges of r²SCAN+rVV10's orbitals, which they then hold still. Their energies and forces, of which VASP can warn, aren't used. HSE06's exact exchange is on VASP's coarser grid (PRECFOCK = Fast), which by an estimate puts about 1% of such cases off by 0.02 to 0.05 eV, or over 10% of a small value.", "search": "Paths were searched with the potential PET-MAD (PET-MAD-S 1.6, learned from r²SCAN without spin), with D3(BJ) added. From 1 choice of reacting atoms it relaxed 214 poses with the bonds half made, tried to climb from 33 of them to saddles, and drove the bonds from 42 other starts, and found 2 paths, repeats included. 2 of the lowest paths were then tried in DFT. The record gives one that runs downhill from the gas if there is one, and otherwise the lowest, preferring those without side reactions. Each saddle has a negative curvature in DFT, and was followed down on both sides. A lower path, or another reaction altogether, may exist. Any barrier between the gas and the path's start wasn't searched for in DFT. Beside those counts, a second search from 33 new starts, with another learned potential, offered DFT no further path. The lowest product was also sought by a second search, from new starts.", "zero_point_terms": "They are harmonic, from the vibrations of 12 atoms at and around the reacting bonds, with all the others held. DFT's are from central differences of 0.03 Å, which soften the turning of an X–H, so that a free H₂'s or HF's reads up to about 200i cm⁻¹. "}, "known_errors": ["Where 17 saddles from the same search were set against experiments, mostly for small molecules on silicon and metals, r²SCAN+rVV10's energy from the gas was off by 0.38 eV on average (70% of their mean size), and too low in 16. Against seven measured activation energies of eliminations from silanes, halodisilanes and germanes in the gas, r²SCAN+rVV10 with zero-point terms was off by 0.18 eV on average (8%), and missed our mark on the changes between like reactions (0.28 eV off, or about 100% of their mean size). On those molecules ωB97M-V (7%) and CCSD(T) (5%) met our marks. The highest step of one atom's removal didn't predict the measured activation energies of eight whole etches of Si and SiO₂, and missed our mark. Three of those, all by halogens or their atoms, had a stage for which no path to a stable product was found, and the other five were off by 0.8 eV on average (about 80%). These checks, and any counts of repeated searches, are from calculations in our DFT code, another code. The quickest 26 of 28 steps that were searched afresh in both codes had the same sort of outcome, though in one a search found only a part of the path. Their r²SCAN+rVV10 barriers and other energies differed by a mean 0.018 eV (under 2%), and by at most 0.05 eV but for two reaction energies (0.13 and 0.28 eV), whose searches probably found different products. The other 2 weren't compared.", "In a random 44 steps with a whole barrier, a harder search from another seed moved that by a mean 0.04 eV (3%), and lowered no highest saddle by over 0.05 eV, but in two it found only a barrier 0.3 or 0.5 eV (5 or 48%) higher. Of eight with a partial or stray path, it lowered one by 1.05 eV (75% of those barriers' mean). Of 11 with no barrier, it gave a saddle in one. ", "Energies are electronic ones, extrapolated to no smearing, with no zero-point, thermal or entropy terms and no spin–orbit coupling. They hold for this slab and coverage, and the slab's size wasn't varied for this case."], "doubts": ["This is one patch of 1.2 nm² of one glass, whose sites differ from each other and from other patches'. Its top has tetrahedra that share an edge, which may be unusually reactive.", "Some of these results are doubtful; see the notes after them."], "reacting_bonds": {"mechanism_searched": "The reacting Si atom gains OH, and the N atom from which it parts gains H.", "site_and_mechanism": "directly", "bonds_to_form": ["Si62–O106", "N68–H107"], "bonds_to_break": ["O106–H107", "Si62–N68"]}, "outcome": "The path reached no stable product. The atoms had to be dragged into the product's bonding, and fell out of it when they were let go. Any saddle among the states only leads to an intermediate on the way. But a separate search did find a product that holds, to which no path is given.", "values": [{"quantity": "barrier", "definition": "The path reached no stable product, so the barrier is unknown.", "eV": null}, {"quantity": "adsorption energy", "definition": "The energy of the path's start less that of the reactants apart. It's negative where the gas binds, before it reacts. Only places near the reacting sites were searched.", "eV": {"r²SCAN+rVV10": -0.73, "HSE06-D3(BJ)": -0.69, "rev-vdW-DF2": -0.67, "RPBE": -0.23}, "agreement": "The slab's 3 methods with dispersion agree on the sign, and span 0.06 eV, or 8% of r²SCAN+rVV10's value. RPBE, without dispersion, has the same sign as r²SCAN+rVV10.", "zero_point_term_to_add_eV": {"r²SCAN+rVV10": 0.12}}, {"quantity": "reaction energy to the lowest product found", "definition": "The same equation's energy, to the lowest product of a separate search over sites and conformers, which a learned potential proposed and DFT relaxed. No path to that product was calculated. Its route or site: directly. In it Si62 is bonded to O106, N94, N56 and N48; N68 is bonded to H107, H87 and Si46; O106 is bonded to H108 and Si62; H107 is bonded to N68.", "eV": {"r²SCAN+rVV10": 1.71, "HSE06-D3(BJ)": 1.77, "rev-vdW-DF2": 1.74, "RPBE": 2.4}, "agreement": "The slab's 3 methods with dispersion agree on the sign, and span 0.06 eV, or 4% of r²SCAN+rVV10's value. RPBE, without dispersion, has the same sign as r²SCAN+rVV10."}], "notes": ["No rate is given, since the barrier or the vibrations that were calculated don't support one."], "states": {"about": "All of these are r²SCAN+rVV10's, unless a key names another method. An atom's number is its place in the cell, and a bonded neighbour is any atom within about 1.3 times the sum of the covalent radii, which at a saddle can be a mere contact. Energies count from the surface before the step, with any arriving gas far away. An imaginary wavenumber is from DFT's curvature along a direction that the optimiser's model gave, so its size is roughly a lower limit. Stiff vibrations are the harmonic ones above 1300 cm⁻¹, of the atoms around the reacting bonds alone. A slab's gap and edges are those of the whole thin slab at its k-points, surface states and underside included, so they aren't the material's own. Where a molecule has no bound empty level, its LUMO is a state of its box. The dipole is the whole cell's, and is positive where its positive end is on top. Bader's charges are from VASP's smooth valence density, in basins that critic2 found, and in tests lay up to 0.23 e from those of our DFT code (about 6% of Si's, and 10% of H's). ", "in_order": [{"state": "the surface before the step", "is": "a minimum", "lengths_Å": {"Si62–N68": 1.71}, "stiff_vibrations_per_cm": [1531, 3521, 3556, 3645], "bonded_neighbours_Å": {"Si62": "N68 1.71, N94 1.71, N56 1.81, N48 1.85", "N68": "H87 1.01, Si62 1.71, Si46 1.72"}, "bader_charges_e": {"Si62": 3.07, "N68": -1.97}, "gap_eV": {"r²SCAN+rVV10": 3.74, "HSE06-D3(BJ)": 4.34}, "band_edges_from_the_vacuum_eV": {"r²SCAN+rVV10": {"highest_filled": -4.52, "lowest_empty": -0.78}, "HSE06-D3(BJ)": {"highest_filled": -5.17, "lowest_empty": -0.83}}, "dipole_e_Å": 0.48, "angles_deg": {"Si62–N68–Si46": 114}}, {"state": "the arriving gas", "is": "a molecule of H₂O", "lengths_Å": {"O106–H107": 0.96}, "stiff_vibrations_per_cm": [1629, 3778, 3882], "bonded_neighbours_Å": {"O106": "H107 0.96, H108 0.96", "H107": "O106 0.96"}, "bader_charges_e": {"O106": -1.25, "H107": 0.62}, "homo_lumo_gap_eV": {"r²SCAN+rVV10": 7.19, "HSE06-D3(BJ)": 7.95}}, {"state": "the path's start", "is": "a minimum", "energy_eV": -0.73, "lengths_Å": {"Si62–O106": 4.29, "N68–H107": 2.05, "O106–H107": 0.97, "Si62–N68": 1.72}, "stiff_vibrations_per_cm": [1533, 1681, 3420, 3475, 3485, 3603, 3612], "bonded_neighbours_Å": {"Si62": "N94 1.71, N68 1.72, N56 1.81, N48 1.85", "N68": "H87 1.02, Si62 1.72, Si46 1.73", "O106": "H107 0.97, H108 0.98", "H107": "O106 0.97"}, "bader_charges_e": {"Si62": 3.07, "N68": -1.96, "O106": -1.33, "H107": 0.63, "sum over the atoms from the gas": -0.05}, "gap_eV": {"r²SCAN+rVV10": 3.9, "HSE06-D3(BJ)": 4.62}, "dipole_e_Å": 0.16}, {"state": "the saddle", "is": "a saddle", "energy_eV": 1.65, "lengths_Å": {"Si62–O106": 2.43, "N68–H107": 1.03, "O106–H107": 1.94, "Si62–N68": 1.81}, "angles_deg": {"H107–O106–Si62": 62, "N68–Si62–O106": 69, "O106–H107–N68": 106, "Si62–N68–H107": 104}, "imaginary_wavenumber_per_cm": 273, "stiff_vibrations_per_cm": [1542, 1561, 3236, 3323, 3347, 3516, 3775], "bonded_neighbours_Å": {"Si62": "N94 1.73, N56 1.80, N68 1.81, N48 1.94", "N68": "H87 1.03, H107 1.03, Si46 1.79, Si62 1.81", "O106": "H108 0.96", "H107": "N68 1.03"}, "bader_charges_e": {"Si62": 3.02, "N68": -1.8, "O106": -1.34, "H107": 0.54, "sum over the atoms from the gas": -0.26}, "gap_eV": {"r²SCAN+rVV10": 3.99, "HSE06-D3(BJ)": 4.79}, "dipole_e_Å": 0.05}, {"state": "intermediate 1", "is": "a minimum", "energy_eV": -2.39, "lengths_Å": {"Si62–O106": 1.65, "N68–H107": 1.02, "O106–H107": 3.07, "Si62–N68": 1.76}, "stiff_vibrations_per_cm": [1571, 3259, 3444, 3459, 3606, 3736], "bonded_neighbours_Å": {"Si62": "O106 1.65, N94 1.71, N56 1.72, N68 1.76", "N68": "H107 1.02, Si46 1.75, Si62 1.76", "O106": "H108 0.97, Si62 1.65", "H107": "N68 1.02"}, "bader_charges_e": {"Si62": 3.14, "N68": -1.95, "O106": -1.49, "H107": 0.42, "sum over the atoms from the gas": -0.41}, "gap_eV": {"r²SCAN+rVV10": 3.92, "HSE06-D3(BJ)": 4.54}, "dipole_e_Å": 0.38, "other_bonds_since_the_reactants": "Si46–N48 and N55–H87 formed, and Si46–N55, N48–Si62 and N68–H87 parted"}, {"state": "the path's end", "is": "no minimum, but the point to which the atoms were dragged", "energy_eV": -0.68, "lengths_Å": {"Si62–O106": 1.62, "N68–H107": 1.02, "O106–H107": 3.6, "Si62–N68": 2.47}, "other_bonds_since_the_reactants": "Si46–N48 and N55–H87 formed, and Si46–N55, N48–Si62 and N68–H87 parted"}]}, "structures": {"about": "Positions in Å of the reacting groups and the atoms that hold them, with the vacuum along +z. The minima and saddles are r²SCAN+rVV10's. The slab is periodic in its plane, so two bonded atoms may be printed a cell apart.", "the path's start": "Si46 7.82 -0.50 11.50; N48 7.79 2.45 11.46; N56 4.73 1.27 12.24; Si62 6.44 1.79 12.54; N68 7.36 0.39 12.91; H87 7.02 -0.26 13.62; N94 6.19 2.91 13.80; O106 9.27 -0.09 15.15; H107 8.83 0.17 14.33; H108 9.90 -0.77 14.85", "the saddle": "Si46 7.84 -0.53 11.43; N48 7.80 2.44 11.49; N56 4.72 1.30 12.29; Si62 6.37 1.91 12.68; N68 7.23 0.32 12.88; H87 6.53 -0.34 13.25; N94 6.20 3.37 13.59; O106 6.73 1.38 15.03; H107 7.82 0.47 13.71; H108 6.39 0.70 15.62"}, "notes_on_the_results": {"doubts": ["By intermediate 1, Si46–N55, N48–Si62 and N68–H87 parted too. The equation doesn't show that, and the energies include it."]}, "run_times": ["search for the lowest product with the learned potential PET-MAD and D3(BJ) (108 atoms): 946 s on 16 vCPUs (AMD EPYC).", "search for the step's paths with the learned potential PET-MAD and D3(BJ) (108 atoms): 13,597 s on 16 vCPUs (AMD EPYC).", "starts for a second search with the learned potential PET-MAD and D3(BJ) (108 atoms): 462 s on 8 vCPUs (AMD EPYC).", "searches for saddles and their ends with a learned potential, and not DFT (108 atoms): 155 s on one shared H100.", "r²SCAN+rVV10 relaxation in VASP, with the learned potential PET-MAD choosing the steps, 9 runs (105 to 108 atoms): 150 to 332 s each on 32 vCPUs (AMD EPYC, Intel Xeon).", "r²SCAN+rVV10 single point in VASP, after a rough start in RPBE, 13 runs (105 to 108 atoms): 163 to 300 s each on 32 vCPUs (AMD EPYC, Intel Xeon).", "r²SCAN+rVV10 relaxation of a molecule in VASP, with the learned potential PET-MAD choosing the steps (3 atoms): 79 s on 8 vCPUs (AMD EPYC).", "r²SCAN+rVV10 single point of a molecule in VASP, after a rough start in RPBE (3 atoms): 91 s on 8 vCPUs (AMD EPYC).", "r²SCAN+rVV10 search for saddles and their ends in VASP, with the learned potential PET-MAD choosing the steps (108 atoms): 4,703 s on 32 vCPUs (AMD EPYC).", "first guesses at the step's saddles with the learned potential PET-MAD and D3(BJ) (108 atoms): 243 s on 16 vCPUs (Intel Xeon).", "relaxations with a learned potential, and not DFT (108 atoms): 57 s on one shared H100.", "checks of the proposed structures with the learned potential PET-MAD and D3(BJ) (108 atoms): 44 s on 8 vCPUs (AMD EPYC).", "rev-vdW-DF2 single point in VASP, after a rough start in RPBE, 5 runs (105 to 108 atoms): 99 to 176 s each on 16 vCPUs (AMD EPYC, Intel Xeon).", "RPBE single point in VASP, after a rough start in RPBE, 5 runs (105 to 108 atoms): 84 to 138 s each on 16 vCPUs (AMD EPYC, Intel Xeon).", "HSE06-D3(BJ) single point in VASP, after a rough start in RPBE, 5 runs (105 to 108 atoms): 147 to 270 s each on 32 vCPUs (AMD EPYC).", "rev-vdW-DF2 single point of a molecule in VASP, after a rough start in RPBE (3 atoms): 38 s on 8 vCPUs (Intel Xeon).", "RPBE single point of a molecule in VASP, after a rough start in RPBE (3 atoms): 19 s on 8 vCPUs (Intel Xeon).", "HSE06-D3(BJ) single point of a molecule in VASP, after a rough start in RPBE (3 atoms): 25 s on 8 vCPUs (Intel Xeon).", "r²SCAN+rVV10 force constants by finite differences in VASP (3 atoms): 425 s on 8 vCPUs (Intel Xeon).", "r²SCAN+rVV10 force constants by finite differences in VASP, 4 runs (105 to 108 atoms): 2,915 to 4,430 s each on 32 vCPUs (AMD EPYC, Intel Xeon)."]}